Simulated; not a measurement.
{"formula": "Sc4MgRhGa2", "space_group": "R-3m", "property": "plasma frequency and Fermi velocity", "method": {"name": "r²SCAN", "program": "The DFT code and BoltzTraP2 26.3.1", "known_error": "In our tests on 28 metals, its plasma frequencies missed the measured ones by 13% in the median and were mostly too high, most of all in the magnets Fe and FeSn, at 1.7 and 2.6 times the measured."}, "notes": ["BoltzTraP2 interpolated the bands from 2480 irreducible k-points. The sums over the Fermi surface are at 300 K, without spin–orbit coupling. The plasma frequency is Drude's, unscreened. All electrons are taken to have one mean free path λ, which isn't calculated. Correlations that make electrons heavier are left out."], "structure": {"cell": {"a": 4.76, "c": 23.199}, "sites": [["Sc", "6c", 0, 0, 0.1322], ["Sc", "6c", 0, 0, 0.3858], ["Mg", "3a", 0, 0, 0], ["Rh", "3b", 0, 0, 0.5], ["Ga", "6c", 0, 0, 0.2589]], "relaxed_in": "r²SCAN", "starting_structure": "a calculated one from the Alexandria database"}, "values": {"plasma_frequency_eV": 3.3, "rms_fermi_velocity_1e5_m_per_s": 4.02, "resistivity_times_mean_free_path_1e-16_ohm_m2": 19.5, "lowest_plasma_frequency_eV": 3.2, "highest_plasma_frequency_eV": 3.5, "resistivity_times_mean_free_path_along_best_axis_1e-16_ohm_m2": 17.2, "resistivity_times_mean_free_path_along_worst_axis_1e-16_ohm_m2": 20.9}, "ground_state": {"method": "r²SCAN", "program": "dft", "energy_above_hull_meV_per_atom": 49, "magnetic_order": "none"}, "notes_on_the_results": {"notes": ["The plasma frequency is 3.20 eV in the ab plane and 3.50 along c, with a root mean square of 3.30. On their own k-mesh, these sums have 0.49 states per eV and atom at the Fermi level.", "The resistivity times λ is 20.9 × 10⁻¹⁶ Ω m² in the ab plane and 17.2 along c, with a harmonic mean of 19.5."]}, "run_times": {"this_property": ["r²SCAN single point with band energies, 2 runs (8 atoms, 320 k-points): 14 s (bands at 58 k-points) and 20 s (bands at 144 k-points) on 4 vCPUs (AMD EPYC).", "r²SCAN single point with band energies, 8 runs (8 atoms, 320 k-points): from 12 s (bands at 320 k-points) to 22 s (bands at 1,240 k-points) on 16 vCPUs (AMD EPYC), summing to 2.2 min.", "BoltzTraP2, band interpolation and Boltzmann transport, 5 runs (8 atoms, 6 bands): from 4 s (144 irreducible k-points) to 31 s (2,480 irreducible k-points) on 4 vCPUs (AMD EPYC), summing to 54 s.", "Together these used 41 vCPU-minutes."]}}